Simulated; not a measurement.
{"material": "amorphous Si₇₈B₁₄Ca₈ oxynitride with 78% N", "family": "silicate glasses and oxynitrides", "design": {"base": "Si", "second": "B", "second_percent": 14, "third": "Ca", "third_percent": 8, "fourth": null, "fourth_percent": 0, "nitrogen": 78}, "nominal_atomic_percent": {"B": 6.01, "Ca": 3.43, "N": 44.54, "O": 12.56, "Si": 33.46}, "method": "One cell of this glass, which learned potentials quenched from the melt and DFT then relaxed. One cell's values scatter about the glass's. Springs kept the hot anions from pairing. So fast a quench leaves more disorder than a real glass has, and the composition may really crystallise or unmix. VASP then calculated the cells in r²SCAN+rVV10 at one k-point, without spin. A learned potential proposes how the ions follow a strain or a field, and directions in which it slides are pinned. That can leave one cell's modulus a fifth too high. The moduli are Voigt's averages, an upper bound. Neighbours are counted within 1.32 times the cation's usual distance to its three nearest anions, and their means are over the cations. The mean bond length averages each kind of bond's median. The formation energy is from the elements' crystals and molecules, with no correction. The electrons' responses are plain r²SCAN's. The spectrum is of independent electrons on a finer mesh, with the empty bands raised by HSE06's shift. Tauc's line is fitted where α is 30,000 to 200,000 per cm, and no gap is given where it ends well below the cells' lowest transitions. The index is at 633 nm, from ε∞ in a finite field, with that spectrum's dispersion.", "check_against_measurements": {"summary": "Against measurements on dense films and bulk glasses of oxides and oxynitrides, this method's mean error, and its root-mean-square error in a change, were: density 1% low and 5% (45 cases); Young's modulus 18% low and 21% (29 cases); index 1% high and 3% (34 cases); dielectric constant κ 3% low and 37% (76 cases); Tauc gap 13% low and 23% (31 cases, and 1 with no value). Over amorphous materials of all sorts, they were 1% high and 2% for 50 bond lengths, and 1% high and 13% for 53 coordination numbers. No formation energy or thermal conductivity was compared.", "properties": {"density": {"bar": "met", "least_change_taken_as_resolved": "12%"}, "Young's modulus": {"bar": "missed, with an error in a change of 21% (23% among films), against a bar of 11% and 64% for predicting no change", "least_change_taken_as_resolved": "26%"}, "refractive index": {"bar": "missed, with an error in a change of 4.1% among films, against a bar of 3.5% and 19% for predicting no change", "least_change_taken_as_resolved": "7%"}, "dielectric constant κ": {"bar": "missed, with an error in a change of 37% (45% among films), against a bar of 15% and 90% for predicting no change", "least_change_taken_as_resolved": "45%"}, "Tauc gap": {"bar": "missed, with an error in a change of 23%, against a bar of 9% and 39% for predicting no change", "least_change_taken_as_resolved": "26%"}, "mean bond length": {"bar": "missed, with an error in a change of 2.7% among films, against a bar of 2% and 22% for predicting no change", "least_change_taken_as_resolved": "4%"}, "mean coordination number": {"bar": "missed, with an error in a change of 13% (15% among films), against a bar of 10% and 69% for predicting no change", "least_change_taken_as_resolved": "17%"}}}, "atoms_in_the_cell": {"B": 6, "Ca": 4, "N": 44, "O": 13, "Si": 33}, "density_g_per_cm3": 2.966, "youngs_modulus_gpa": 197.306, "mean_coordination": 4.163, "mean_bond_length_angstrom": 1.828, "formation_energy_ev_per_atom": -1.488, "static_dielectric_constant": 8.739, "refractive_index": 1.95, "tauc_gap_ev": 4.853, "bulk_modulus_gpa": 147.958, "shear_modulus_gpa": 77.209, "electronic_dielectric_constant": 3.703, "hse06_gap_between_levels_at_gamma_ev": 4.198, "failures": [], "structure_from_the_learned_potential": {"cubic_cell_side_angstrom": 10.343, "positions_angstrom": {"B": [[4.979, 5.734, 8.335], [5.709, 4.202, 10.153], [6.326, 10.204, 8.848], [8.327, 4.175, 5.365], [8.789, 9.816, 9.858], [1.562, 2.065, 0.586]], "Ca": [[6.429, 8.496, 0.509], [7.045, 5.251, 2.334], [5.67, 0.916, 4.313], [10.227, 3.504, 8.502]], "N": [[3.058, 7.306, 3.066], [1.291, 9.099, 2.482], [6.313, 0.558, 1.76], [3.639, 3.464, 5.526], [4.633, 4.926, 0.646], [4.04, 2.266, 0.981], [5.049, 9.192, 4.034], [3.678, 5.369, 7.738], [6.421, 3.017, 0.292], [4.024, 2.563, 8.232], [1.765, 3.646, 0.718], [4.996, 0.488, 8.966], [7.363, 4.35, 6.422], [5.91, 4.679, 8.824], [10.329, 1.844, 6.875], [4.927, 6.961, 9.267], [0.7, 3.328, 4.559], [1.448, 9.917, 7.557], [0.659, 1.361, 1.441], [3.556, 8.12, 7.265], [1.366, 8.86, 0.03], [2.179, 1.238, 9.843], [9.969, 0.123, 9.138], [8.977, 9.776, 1.113], [9.839, 8.182, 4.588], [7.118, 7.326, 4.86], [6.414, 9.042, 7.922], [9.017, 5.256, 4.679], [10.303, 6.115, 0.046], [8.47, 2.7, 5.223], [0.89, 5.683, 2.854], [9.653, 4.043, 2.084], [7.474, 0.309, 9.543], [7.691, 9.823, 3.824], [9.131, 2.596, 10.291], [2.038, 5.79, 5.396], [8.646, 8.259, 9.25], [8.799, 9.806, 6.673], [5.539, 2.899, 3.144], [2.359, 6.52, 0.57], [5.96, 6.452, 7.164], [10.314, 0.358, 4.524], [2.365, 9.016, 5.03], [3.291, 4.477, 3.063]], "O": [[8.537, 5.482, 8.597], [7.542, 6.328, 0.498], [5.704, 5.046, 4.482], [4.076, 8.178, 0.965], [4.356, 6.987, 5.203], [8.603, 1.707, 2.608], [3.894, 0.381, 6.408], [6.561, 7.561, 2.408], [7.799, 2.527, 8.165], [8.66, 7.166, 6.803], [6.07, 1.7, 6.48], [1.414, 6.82, 8.147], [1.781, 3.794, 7.118]], "Si": [[3.849, 1.641, 9.727], [1.948, 4.035, 5.483], [7.421, 2.639, 6.62], [10.218, 4.548, 3.619], [10.127, 1.984, 5.236], [2.767, 9.512, 6.605], [4.563, 3.892, 4.071], [8.791, 6.955, 5.165], [2.646, 6.561, 7.018], [8.988, 9.674, 4.941], [5.658, 2.109, 1.638], [6.527, 8.485, 3.702], [0.904, 9.212, 4.158], [0.623, 4.987, 1.257], [1.313, 10.188, 9.241], [4.77, 1.265, 7.434], [7.67, 2.094, 9.759], [1.227, 7.116, 9.764], [10.14, 0.304, 7.437], [3.443, 3.773, 7.265], [3.757, 8.234, 4.283], [7.888, 0.28, 2.254], [8.732, 6.593, 9.851], [5.825, 6.375, 5.418], [5.147, 7.904, 7.879], [2.382, 5.891, 3.629], [4.067, 6.586, 0.308], [8.142, 8.515, 7.625], [9.574, 2.423, 1.519], [0.345, 9.939, 1.332], [7.13, 5.262, 7.817], [2.482, 8.072, 1.611], [3.4, 3.861, 1.389]]}}, "structure_relaxed_by_dft": {"cubic_cell_side_angstrom": 10.343, "positions_angstrom": {"B": [[4.974, 5.735, 8.349], [5.721, 4.203, 10.151], [6.342, 10.206, 8.832], [8.324, 4.18, 5.351], [8.793, 9.83, 9.864], [1.579, 2.048, 0.612]], "Ca": [[6.438, 8.489, 0.501], [6.969, 5.28, 2.345], [5.701, 0.917, 4.326], [10.193, 3.547, 8.499]], "N": [[3.064, 7.324, 3.05], [1.291, 9.105, 2.474], [6.3, 0.549, 1.772], [3.625, 3.453, 5.534], [4.647, 4.942, 0.655], [4.054, 2.281, 0.982], [5.059, 9.201, 4.081], [3.685, 5.371, 7.733], [6.431, 3.018, 0.298], [4.013, 2.559, 8.234], [1.777, 3.634, 0.724], [5.001, 0.481, 8.962], [7.376, 4.353, 6.424], [5.908, 4.681, 8.823], [10.304, 1.856, 6.876], [4.927, 6.973, 9.27], [0.693, 3.33, 4.555], [1.466, 9.944, 7.556], [0.655, 1.357, 1.449], [3.557, 8.121, 7.244], [1.356, 8.837, 0.032], [2.199, 1.21, 9.873], [9.979, 0.099, 9.138], [8.966, 9.768, 1.12], [9.843, 8.18, 4.583], [7.123, 7.302, 4.833], [6.421, 9.046, 7.909], [9.029, 5.258, 4.676], [10.305, 6.091, 0.037], [8.457, 2.696, 5.201], [0.903, 5.687, 2.845], [9.669, 4.032, 2.078], [7.481, 0.31, 9.543], [7.693, 9.807, 3.819], [9.145, 2.587, 10.28], [2.035, 5.791, 5.393], [8.638, 8.237, 9.252], [8.81, 9.794, 6.676], [5.544, 2.895, 3.15], [2.361, 6.518, 0.573], [5.962, 6.463, 7.156], [10.312, 0.356, 4.525], [2.363, 9.022, 5.023], [3.302, 4.485, 3.068]], "O": [[8.52, 5.481, 8.606], [7.566, 6.322, 0.541], [5.703, 5.02, 4.511], [4.055, 8.219, 0.938], [4.353, 6.972, 5.172], [8.592, 1.7, 2.594], [3.911, 0.379, 6.395], [6.472, 7.564, 2.401], [7.791, 2.54, 8.171], [8.656, 7.155, 6.794], [6.071, 1.713, 6.488], [1.422, 6.818, 8.147], [1.763, 3.805, 7.128]], "Si": [[3.86, 1.638, 9.731], [1.936, 4.03, 5.484], [7.436, 2.644, 6.62], [10.221, 4.56, 3.608], [10.111, 1.991, 5.232], [2.775, 9.518, 6.597], [4.559, 3.876, 4.083], [8.793, 6.949, 5.156], [2.649, 6.559, 7.011], [8.986, 9.67, 4.945], [5.667, 2.107, 1.641], [6.516, 8.479, 3.705], [0.901, 9.212, 4.154], [0.639, 4.976, 1.254], [1.327, 10.179, 9.247], [4.769, 1.269, 7.433], [7.676, 2.09, 9.76], [1.218, 7.102, 9.765], [10.144, 0.313, 7.441], [3.432, 3.774, 7.273], [3.758, 8.243, 4.277], [7.879, 0.271, 2.255], [8.733, 6.583, 9.861], [5.824, 6.372, 5.417], [5.145, 7.91, 7.872], [2.395, 5.904, 3.621], [4.069, 6.602, 0.309], [8.144, 8.503, 7.627], [9.572, 2.421, 1.515], [0.331, 9.945, 1.34], [7.118, 5.263, 7.812], [2.47, 8.083, 1.597], [3.411, 3.872, 1.388]]}}, "run_times": ["melt and quench on the learned potential PET-MAD-S 1.6, 6 runs (98 to 100 atoms): 6,685 to 7,500 s each on 4 vCPUs (AMD EPYC).", "r²SCAN+rVV10 relaxation in VASP, 6 runs (98 to 100 atoms): 194 to 323 s each on 16 vCPUs (AMD EPYC, Intel Xeon).", "r²SCAN response to a field in VASP, 4 runs (98 to 100 atoms): 521 to 625 s each on 16 vCPUs (AMD EPYC, Intel Xeon).", "r²SCAN+rVV10 force constants in VASP, 4 runs (98 to 100 atoms): 381 to 623 s each on 16 vCPUs (AMD EPYC, Intel Xeon).", "r²SCAN+rVV10 elastic constants in VASP, 6 runs (98 to 100 atoms): 494 to 839 s each on 16 vCPUs (AMD EPYC, Intel Xeon).", "HSE06 levels in VASP, 4 runs (98 to 100 atoms): 93 to 380 s each on 16 vCPUs (AMD EPYC).", "r²SCAN optical spectrum in VASP, 4 runs (98 to 100 atoms): 316 to 538 s each on 16 vCPUs (AMD EPYC, Intel Xeon)."]}